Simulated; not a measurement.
{"formula": "Al", "space_group": "Im-3m", "property": "surface energy and work function", "of": {"face": "(1 0 0)", "termination": "half a plane of Al, with Al at 1.59 Å beneath it as cut"}, "method": {"name": "r²SCAN on a slab", "program": "dft", "known_error": "In our r²SCAN tests, work functions were 0.2 eV too low on average and up to 0.7 (37 faces of 16 crystals), and five elements' mean surface energies within 21% of measurement; compounds' are untested."}, "notes": ["The surface stress is rough: in our test on one face of a metal, it went from 0.8 to 1.9 N/m with the mesh and the thickness.", "The cut leaves half of one plane on each side, and a face that ends in a whole plane can have very different values.", "The cut breaks 68.8 Al–Al (2.76 to 3.19 Å) bonds per nm², for the two new faces together.", "The slab is bare and stoichiometric. A learned potential (PET-OMat) chose its cut and starting positions, from which r²SCAN relaxed it, with its middle held. A reconstruction may have been missed, and no other thickness was tried.", "The remaining notes are on the crystal's structure and ground state.", "A real form can lie above another if it is made at high pressure or temperature. DFT can also misrank two forms, as r²SCAN puts rutile above anatase, and hcp Co above bcc."], "caution": "Some of these results are doubtful; see the notes after them.", "structure": {"cell": {"a": 3.189}, "sites": [["Al", "2a", 0, 0, 0]], "relaxed_in": "r²SCAN", "starting_structure": "a calculated one from the Materials Project", "slab": {"atoms": 20, "thickness_A": 15.9, "surface_cell": {"a": 3.19, "b": 6.38, "gamma": 90.0}}}, "values": {"surface_energy_J_per_m2": null, "work_function_eV": 4.23, "tensile_surface_stress_averaged_over_directions_N_per_m": 1.7, "outer_atoms_move_out_from_slab_middle_A": {"Al": -0.26}}, "measured": ["Measured on Al (fcc, Fm-3m): work function 4.2 eV (single crystal, (100) face).", "Measured on Al (Fm-3m): work function 4.3 eV (single crystal, (100) face, photoelectric threshold).", "Measured on Al (Fm-3m): work function 4.2 eV (single crystal, (100) face, photoelectric)."], "ground_state": {"method": "r²SCAN", "program": "dft", "energy_above_hull_meV_per_atom": 114, "magnetic_order": "none"}, "notes_on_the_results": {"notes": ["Relaxed in a learned potential, the crystal would itself distort in this face's cell. That may have lowered the surface energy by up to 0.19 J/m², so it isn't given as a value. The slab's free planes may have distorted too, so its other values are less sure.", "Another cut of this face gives 1.13 J/m².", "The remaining notes are on the crystal's structure and ground state.", "Another structure of this formula, a measured one (COD 9012002) in space group Fm-3m, lies 113 meV per atom below the crystal."]}, "run_times": {"this_property": ["The learned potential PET-OMat, first guess at the structure, which DFT may not use (1 atom): 7 s on 4 vCPUs (Intel Xeon).", "The learned potential PET-OMat, screening and relaxations of candidate slabs, 3 runs (at most 112 atoms): from 25 s (1 face) to 63 s (7 faces) on 16 vCPUs, summing to 2.2 min.", "r²SCAN relaxation in a fixed cell, 4 runs (cell with vacuum, 4 steps): from 6 s (10 atoms, 144 k-points) to 18 s (34 atoms, 40 k-points) on 16 vCPUs, summing to 46 s.", "r²SCAN single point, 5 runs: from 16 s (1 atom, 11,849 k-points) to 28 s (1 atom, 10,224 k-points) on 4 vCPUs (AMD EPYC), summing to 1.8 min.", "r²SCAN single point, 3 runs: from 12 s (2 atoms, 5,964 k-points) to 23 s (34 atoms, 84 k-points, cell with vacuum) on 16 vCPUs (AMD EPYC), summing to 50 s.", "Together these used 69 vCPU-minutes.", "These runs were for 4 cuts of its faces together."]}}